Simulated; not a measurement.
{"formula": "MgAu2Ge", "space_group": "P2_1/m", "property": "electric field gradients and quadrupole couplings", "method": {"name": "r²SCAN", "program": "dft", "known_error": "These runs use's own PAW data, which differ from the ground state's."}, "notes": ["The gradients are for atoms at rest. Vzz is the tensor's principal value of largest size. A coupling is the size of eQVzz/h, for the isotope's tabulated quadrupole moment Q (Stone, IAEA, INDC(NDS)-0833, 2021).", "Spin–orbit coupling is left out, which can move the gradients at and beside Au. In our tests it moved some heavy elements' by next to nothing, and Bi's in Bi₂Se₃ by over half."], "caution": "Some of these results are doubtful; see the notes after them.", "values": {"sites": {"Mg": {"Vzz_1e21_V_per_m2": 0.92, "asymmetry": 0.67, "isotope": "25Mg", "quadrupole_coupling_size_MHz": 4.42, "highest_NQR_line_MHz": 1.24}, "Au": {"Vzz_1e21_V_per_m2": 17.1, "asymmetry": 0.35, "Vzz_axis": "along a", "isotope": "197Au", "quadrupole_coupling_size_MHz": 226, "highest_NQR_line_MHz": 115}, "Ge": {"Vzz_1e21_V_per_m2": 6.16, "asymmetry": 0.31, "isotope": "73Ge", "quadrupole_coupling_size_MHz": 29.2, "highest_NQR_line_MHz": 4.83}}}, "structure": {"cell": {"a": 3.57, "b": 7.028, "c": 6.082, "beta": 106.26}, "sites": [["Mg", "2e", 0.0309, 0.25, 0.0633], ["Au", "4f", 0.3855, 0.044, 0.7617], ["Ge", "2e", 0.7628, 0.25, 0.5115]], "relaxed_in": "r²SCAN", "starting_structure": "a calculated one from the Alexandria database"}, "ground_state": {"method": "r²SCAN", "program": "dft", "energy_above_hull_meV_per_atom": 124, "magnetic_order": "none"}, "notes_on_the_results": {"notes": ["By Löwdin's projections in the DFT code, Au's d orbitals hold 9.69 electrons, and dxy + dx²−y² − (dxz + dyz)/2 − dz² is −0.02, with z along the axis of Vzz. These counts move charge from anions to cations, so they compare only between sites with like neighbours, and to about 0.03 electron. A positive imbalance makes Vzz more positive, but uneven p orbitals, which aren't counted, often outweigh it.", "The gradient at Au is less sure than the known error says. Those of linear gold(I) were 11 to 38% too small, and those of square-planar gold(III) up to 1.9 mm/s off, most of all where the measured one is near zero.", "At Mg and Ge, a coarser mesh of k-points may change the gradient by up to a quarter, or by 0.04 × 10²¹ V/m² where it is small."]}, "run_times": {"this_property": ["r²SCAN single point with electric field gradients (8 atoms, 2,772 k-points): 68 s on 16 vCPUs (Intel Xeon).", "r²SCAN single point with electric field gradients on a coarser k-mesh as a check (8 atoms, 1,248 k-points): 2.2 min on 4 vCPUs (Intel Xeon).", "r²SCAN single point (8 atoms, 624 k-points): 14 s on 16 vCPUs (AMD EPYC).", "Together these used 31 vCPU-minutes."]}}